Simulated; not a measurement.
{"material": "amorphous SiO₂/largely crystalline HfO₂ with an oxide layer of 75% Sr and 25% Tc", "family": "dipole layers between amorphous silica and largely crystalline hafnia", "design": {"dopant": "Tc", "codopant": "Sr", "share": 75}, "added_cations_1e14_per_cm2": {"Sr": 5.44, "Tc": 1.81}, "method": "Learned potentials made this structure. NEP89 quenched the two films, and PET-MAD relaxed them, and then, with every mass set to 25 u, melted the middle of the stack at 5000 K, held it at 3200 K for 4.5 ps, cooled it to 1400 K in 9 ps and then to 100 K, and relaxed it. r²SCAN at 500 eV (PAW, Γ point, dipole correction) then relaxed it for up to 12 steps, towards 0.12 eV/Å. Atoms tagged 0 stayed where the potentials put them, and those tagged 2 moved as one body. The undoped stacks' and crystalline oxides' values were calculated beforehand in the DFT code, with the same PAW files. A threshold shift is the vacuum step of a blank, which is the same stack with a layer of HfO₂, less this stack's. In trials with Tc alone, no chain of bonds joined the silica to the hafnia in 8 of 11 cells. The shift of such a cell is that of two separate faces with the oxide between them, and not of a bonded gate stack.", "check_against_measurements": "This method missed its check: for six elements, differences between mean shifts were 0.32 V off, where 0.25 was allowed and predicting no change gives 0.44. That supports a large change's direction, and not its size. The other quantities are unchecked. Measured with Sr alone, in other stacks: the most negative of five caps of unknown dose (Kirsch et al., Applied Physics Letters, 2008), whose shifts were 0.25 to 0.6 V in size (Sivasubramani et al., VLSI Symposium 2007). No measured shift was compared for Tc.", "limits": "There is no silicon channel, gate metal or fixed charge, and the layer was put at the interface by hand. The potentials have no explicit long-range electrostatics. PET-MAD's energies favour large dipoles more than r²SCAN's do, so it probably exaggerates differences between layers. The slab's free faces can set its gap. The melt's height is fixed by an assumed volume for each oxide, which the added thickness mostly repeats.", "note": "This is one small glass. Its step scatters from glass to glass by 0.6 to 1.2 V, depending on the layer, so only the mean of many is a prediction. A state's shares are as the DFT code divides it among the atoms, and another division would give other shares.", "zero_of_the_shifts": "The blank only adds HfO₂ to HfO₂, which should shift nothing, yet its vacuum step lies 0.26 ± 0.05 V from that of the stack with no layer, for an unknown cause. So the zero of these shifts is unsure by about that much, and those from the blank were mostly more negative than the measured ones.", "threshold_shift_of_all_cells_V": {"mean": -0.883, "standard_error": 0.09, "cells": 110, "mean_from_the_stack_with_no_layer": -0.602}, "r2SCAN": {"vacuum_step_hafnia_less_silica_eV": 0.535, "slab_gap_eV": 1.763, "highest_filled_state_shares": {"O": 0.93, "Si": 0.0, "Hf": 0.05, "Tc": 0.0, "Sr": 0.01}, "lowest_empty_state_shares": {"O": 0.48, "Si": 0.0, "Hf": 0.02, "Tc": 0.49, "Sr": 0.0}, "threshold_shift_V": -2.084, "largest_force_left_eV_per_angstrom": 0.116, "dopants": {"Sr": {"effective_coordination_number": 5.21, "oxygen_bond_angstrom": 2.522, "share_of_its_oxygens_on_Si": 0.39, "share_of_its_oxygens_on_Hf": 0.61}, "Tc": {"effective_coordination_number": 4.11, "oxygen_bond_angstrom": 1.736, "share_of_its_oxygens_on_Si": 0.0, "share_of_its_oxygens_on_Hf": 0.56}}, "Si_O_Si_bridges": 44, "oxygens_on_one_Si": 8, "O_O_bonds": 0}, "structure_from_the_learned_potentials": {"cell_angstrom": [10.5, 10.5, 30.0], "elements": "O O Si O O O O O O O Si O O O Si Si O O Si Si O O Si Si O O Si O Si Si O Si Si Si Si Si O Si Si O Si O Si O O O O O Si O O O O O O Si O O O O O O O Si O O Si O O O O O Hf O O Hf O O O O O Hf Hf Hf O Hf O O O O Hf O O O Hf O O Hf Hf O O O O O O O Hf O O O Hf Hf Hf O O O O O O O O Hf O O O Hf Hf Hf O Hf O Hf O O Hf O O O O Hf Hf Hf O O O O Tc Sr O O Tc O O O Sr Sr O O Sr Sr O O O O Sr", "tags": "010111010010110100001001011111000111000000000101000011110111110111111000211212212211112222212211112211211212211121122121221121121222211211221221111111111111111111111", "positions_angstrom": [[8.918, 8.432, 8.376], [3.013, 0.362, 12.372], [9.775, 1.052, 7.143], [7.865, 10.133, 10.083], [9.88, 8.485, 10.695], [5.662, 0.755, 11.171], [4.837, 8.443, 7.974], [9.38, 7.866, 14.591], [6.283, 1.078, 8.59], [0.777, 1.049, 6.555], [7.351, 7.253, 12.066], [5.702, 6.305, 5.546], [0.516, 0.398, 11.037], [4.596, 6.685, 9.948], [7.134, 6.383, 6.418], [0.189, 9.475, 11.701], [3.78, 4.45, 5.291], [2.109, 9.531, 5.43], [1.842, 8.138, 6.272], [5.511, 2.351, 7.944], [7.417, 8.622, 12.911], [2.535, 3.349, 7.245], [4.111, 5.93, 5.942], [8.872, 3.315, 10.383], [6.579, 3.515, 7.722], [7.974, 10.006, 15.089], [0.505, 1.479, 9.871], [4.184, 8.378, 11.956], [8.615, 9.109, 13.926], [8.472, 8.69, 9.885], [4.159, 5.885, 7.566], [8.142, 3.76, 7.444], [2.794, 3.078, 8.814], [0.539, 5.067, 15.364], [2.083, 5.057, 12.939], [9.631, 5.196, 12.668], [8.94, 2.442, 6.843], [2.239, 0.499, 6.128], [9.228, 8.556, 6.786], [8.087, 7.658, 6.016], [5.133, 6.892, 8.409], [8.111, 5.044, 6.419], [3.501, 2.99, 5.98], [4.367, 2.756, 9.013], [4.866, 2.257, 6.47], [10.419, 2.85, 10.437], [2.849, 6.98, 5.623], [3.263, 5.904, 12.096], [3.508, 9.333, 8.304], [3.264, 0.193, 7.41], [6.653, 6.576, 7.96], [2.259, 8.384, 7.841], [7.45, 7.578, 10.466], [0.667, 5.477, 12.076], [2.358, 3.499, 12.992], [3.097, 9.526, 11.545], [0.204, 7.961, 6.328], [2.399, 4.32, 9.699], [7.762, 2.18, 10.481], [5.948, 6.43, 12.221], [8.664, 6.459, 12.516], [9.796, 9.84, 12.992], [8.663, 4.085, 8.955], [6.826, 0.876, 10.15], [3.282, 9.602, 9.877], [8.795, 4.16, 11.749], [4.515, 6.849, 11.603], [2.004, 1.737, 9.34], [9.881, 4.748, 14.197], [9.102, 10.183, 6.534], [2.8, 1.732, 5.198], [9.939, 0.973, 8.762], [10.319, 8.047, 24.376], [5.124, 5.495, 21.15], [8.528, 5.329, 21.233], [6.819, 2.8, 24.378], [1.575, 5.136, 21.132], [1.572, 4.093, 24.75], [3.319, 1.324, 22.988], [6.169, 7.905, 17.306], [10.317, 9.299, 22.792], [3.319, 2.798, 24.376], [1.286, 2.874, 18.06], [0.041, 8.926, 20.839], [9.288, 2.057, 14.797], [10.415, 8.27, 16.241], [8.569, 1.654, 24.802], [3.319, 6.575, 22.99], [6.82, 6.574, 22.99], [8.567, 9.343, 24.75], [8.569, 5.462, 23.277], [8.695, 9.969, 20.98], [10.32, 6.577, 22.986], [1.568, 1.652, 24.8], [1.901, 10.378, 17.297], [6.377, 5.108, 18.792], [2.605, 1.647, 16.748], [10.217, 4.247, 20.591], [3.319, 8.048, 24.377], [5.069, 1.652, 24.802], [1.426, 10.425, 21.142], [3.92, 7.134, 17.308], [10.318, 1.326, 22.99], [3.37, 5.828, 19.29], [6.816, 10.328, 18.89], [5.07, 6.902, 24.802], [5.274, 6.751, 19.003], [6.818, 9.298, 22.794], [10.318, 4.049, 22.796], [5.205, 2.997, 20.422], [7.25, 9.662, 16.997], [6.656, 9.236, 20.58], [6.82, 8.047, 24.377], [10.151, 7.258, 19.853], [8.39, 3.366, 19.755], [5.065, 4.093, 24.751], [8.566, 4.094, 24.752], [1.936, 8.008, 20.588], [6.819, 1.325, 22.99], [0.426, 2.569, 19.96], [8.571, 6.902, 24.802], [5.069, 0.212, 23.277], [8.91, 8.621, 17.438], [0.417, 1.004, 17.976], [3.319, 4.048, 22.792], [3.526, 4.262, 20.594], [6.782, 4.227, 20.572], [1.568, 0.213, 23.275], [2.965, 3.14, 19.023], [5.069, 5.463, 23.278], [5.068, 9.342, 24.75], [8.568, 0.213, 23.277], [6.819, 4.047, 22.794], [0.433, 4.89, 18.744], [3.31, 9.574, 20.641], [1.567, 9.343, 24.748], [1.307, 8.291, 17.844], [7.084, 7.525, 19.764], [3.319, 9.297, 22.793], [10.319, 2.798, 24.378], [1.496, 6.682, 19.119], [1.568, 5.463, 23.278], [1.568, 6.902, 24.802], [8.223, 4.018, 16.457], [0.884, 3.694, 16.135], [6.587, 2.719, 14.652], [4.555, 8.288, 16.12], [1.324, 1.638, 14.435], [3.268, 10.287, 18.802], [5.358, 9.95, 16.243], [7.913, 2.535, 15.681], [5.064, 0.054, 21.186], [4.93, 7.497, 14.699], [0.692, 9.984, 15.67], [4.101, 2.349, 11.695], [4.8, 1.608, 18.399], [1.634, 8.704, 11.766], [3.061, 9.135, 15.871], [1.612, 6.448, 9.964], [8.951, 1.214, 19.273], [0.114, 6.231, 16.386], [4.755, 8.238, 20.244], [1.802, 5.641, 14.438], [7.503, 1.394, 17.0], [8.55, 6.158, 18.248]]}, "structure_after_r2SCAN": {"cell_angstrom": [10.5, 10.5, 30.0], "elements": "O O Si O O O O O O O Si O O O Si Si O O Si Si O O Si Si O O Si O Si Si O Si Si Si Si Si O Si Si O Si O Si O O O O O Si O O O O O O Si O O O O O O O Si O O Si O O O O O Hf O O Hf O O O O O Hf Hf Hf O Hf O O O O Hf O O O Hf O O Hf Hf O O O O O O O Hf O O O Hf Hf Hf O O O O O O O O Hf O O O Hf Hf Hf O Hf O Hf O O Hf O O O O Hf Hf Hf O O O O Tc Sr O O Tc O O O Sr Sr O O Sr Sr O O O O Sr", "tags": "010111010010110100001001011111000111000000000101000011110111110111111000211212212211112222212211112211211212211121122121221121121222211211221221111111111111111111111", "positions_angstrom": [[8.918, 8.432, 8.376], [3.104, 0.365, 12.364], [9.775, 1.052, 7.143], [7.962, 10.158, 10.08], [9.99, 8.478, 10.645], [5.681, 0.613, 11.123], [4.837, 8.443, 7.974], [9.6, 7.827, 14.526], [6.283, 1.078, 8.59], [0.777, 1.049, 6.555], [7.459, 7.237, 12.071], [5.702, 6.305, 5.546], [0.624, 0.364, 10.985], [4.645, 6.679, 9.95], [7.134, 6.383, 6.418], [0.303, 9.454, 11.667], [3.78, 4.45, 5.291], [2.109, 9.531, 5.43], [1.842, 8.138, 6.272], [5.511, 2.351, 7.944], [7.56, 8.589, 12.931], [2.535, 3.349, 7.245], [4.111, 5.93, 5.942], [8.866, 3.301, 10.386], [6.579, 3.515, 7.722], [8.21, 9.995, 15.062], [0.525, 1.468, 9.855], [4.291, 8.377, 11.947], [8.8, 9.068, 13.91], [8.55, 8.702, 9.899], [4.159, 5.885, 7.566], [8.142, 3.76, 7.444], [2.794, 3.078, 8.814], [0.673, 4.972, 15.325], [2.184, 5.014, 12.896], [9.73, 5.162, 12.646], [8.94, 2.442, 6.843], [2.239, 0.499, 6.128], [9.228, 8.556, 6.786], [8.087, 7.658, 6.016], [5.133, 6.892, 8.409], [8.111, 5.044, 6.419], [3.501, 2.99, 5.98], [4.367, 2.756, 9.013], [4.866, 2.257, 6.47], [10.403, 2.81, 10.441], [2.849, 6.98, 5.623], [3.354, 5.901, 12.08], [3.508, 9.333, 8.304], [3.264, 0.193, 7.41], [6.653, 6.576, 7.96], [2.259, 8.384, 7.841], [7.535, 7.592, 10.475], [0.763, 5.425, 12.04], [2.485, 3.464, 12.915], [3.199, 9.523, 11.547], [0.204, 7.961, 6.328], [2.393, 4.334, 9.672], [7.712, 2.201, 10.484], [6.055, 6.403, 12.182], [8.788, 6.441, 12.47], [9.921, 9.827, 12.946], [8.663, 4.085, 8.955], [6.856, 0.841, 10.133], [3.315, 9.589, 9.874], [8.833, 4.145, 11.751], [4.61, 6.844, 11.609], [1.994, 1.738, 9.277], [10.002, 4.686, 14.156], [9.102, 10.183, 6.534], [2.8, 1.732, 5.198], [9.939, 0.973, 8.762], [10.633, 7.99, 24.273], [5.434, 5.443, 21.043], [8.844, 5.27, 21.111], [7.133, 2.743, 24.276], [1.877, 5.085, 21.019], [1.886, 4.036, 24.647], [3.633, 1.267, 22.886], [6.487, 7.79, 17.176], [10.631, 9.242, 22.69], [3.633, 2.741, 24.273], [1.589, 2.79, 17.989], [0.351, 8.877, 20.741], [9.502, 1.968, 14.688], [10.696, 8.194, 16.17], [8.883, 1.597, 24.7], [3.633, 6.518, 22.888], [7.134, 6.517, 22.887], [8.881, 9.286, 24.648], [8.883, 5.405, 23.175], [9.001, 9.907, 20.867], [10.634, 6.52, 22.884], [1.882, 1.595, 24.698], [2.245, 10.285, 17.189], [6.693, 5.037, 18.706], [2.904, 1.562, 16.616], [10.518, 4.147, 20.511], [3.633, 7.992, 24.275], [5.382, 1.595, 24.699], [1.742, 10.36, 21.028], [4.248, 7.008, 17.176], [10.632, 1.269, 22.887], [3.684, 5.751, 19.186], [7.092, 10.28, 18.802], [5.384, 6.845, 24.7], [5.579, 6.673, 18.91], [7.132, 9.241, 22.691], [10.632, 3.992, 22.693], [5.497, 2.947, 20.363], [7.505, 9.561, 16.96], [6.957, 9.169, 20.505], [7.134, 7.99, 24.274], [10.46, 7.207, 19.75], [8.679, 3.238, 19.712], [5.379, 4.036, 24.648], [8.879, 4.037, 24.65], [2.245, 7.94, 20.493], [7.133, 1.268, 22.888], [0.724, 2.473, 19.856], [8.885, 6.845, 24.7], [5.383, 0.155, 23.175], [9.218, 8.609, 17.374], [0.759, 0.888, 17.887], [3.633, 3.992, 22.69], [3.836, 4.205, 20.507], [7.096, 4.152, 20.494], [1.882, 0.156, 23.172], [3.269, 3.077, 18.929], [5.383, 5.406, 23.175], [5.382, 9.286, 24.648], [8.881, 0.156, 23.174], [7.132, 3.99, 22.692], [0.74, 4.789, 18.664], [3.624, 9.497, 20.548], [1.881, 9.286, 24.646], [1.631, 8.171, 17.716], [7.391, 7.478, 19.658], [3.633, 9.24, 22.69], [10.633, 2.741, 24.276], [1.801, 6.594, 19.066], [1.882, 5.406, 23.175], [1.882, 6.845, 24.7], [8.392, 3.933, 16.289], [1.056, 3.593, 16.058], [6.784, 2.596, 14.482], [4.846, 8.181, 15.998], [1.548, 1.56, 14.412], [3.592, 10.196, 18.691], [5.654, 9.826, 16.096], [8.103, 2.441, 15.535], [5.369, -0.005, 21.072], [5.271, 7.377, 14.59], [0.988, 9.888, 15.574], [4.339, 2.333, 11.838], [5.129, 1.548, 18.395], [1.742, 8.684, 11.757], [3.344, 9.002, 15.715], [1.69, 6.489, 9.993], [9.263, 1.117, 19.134], [0.24, 6.134, 16.337], [5.066, 8.165, 20.145], [1.92, 5.577, 14.397], [7.72, 1.351, 16.896], [8.851, 6.113, 18.21]]}, "run_times": ["melt and quench of 2 cells with the learned potential PET-MAD, 64 runs (165 atoms): 2,570 to 5,866 s each on 4 vCPUs (AMD EPYC, Intel Xeon).", "r²SCAN relaxation, 127 runs (165 atoms): 171 to 1,228 s each on 16 vCPUs (AMD EPYC, Intel Xeon).", "HSE06 single point, 4 runs (165 atoms): 699 to 2,235 s each on 16 vCPUs (AMD EPYC, Intel Xeon)."]}